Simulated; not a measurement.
{"formula": "KNbS2", "space_group": "P6_3/mmc", "property": "point defect", "of": {"defect": "P on S's site"}, "method": {"name": "HSE06 supercell at one k-point, with the atoms held where r²SCAN left them after a search in PBEsol, and corrected for its size", "program": "VASP 6.6.1, with our DFT code for the band gap and the permittivities, and pydefect 0.10.1 for the correction"}, "notes": ["Charges from +1 to −1 were calculated, in a supercell of 72 atoms whose images lie 10.4 Å apart. There, at one mean-value k-point, away from Γ, VASP relaxed eight defect structures with PBEsol, and then, with r²SCAN, the best at each charge that the defect held. A relaxation stops, often at its first step in the second functional, once it is predicted to gain under 4 meV more in the first or 8 meV in the second, and that gain is counted. One that runs out of steps may have up to 50 meV left. The size correction (after Kumagai and Oba) uses a static permittivity of 7.4 to 13.8 by axis.", "Only the nearest neighbours are listed, so longer bonds may be left out."], "caution": "Some of these results are doubtful; see the notes after them.", "values": {"host_band_gap_eV": 1.29, "stable_charges": [0, -1], "transition_levels": [{"charges": "0/-1", "above_valence_band_eV": null, "below_conduction_band_eV": null}]}, "structure": {"cell": {"a": 3.463, "c": 15.542}, "sites": [["K", "2a", 0, 0, 0], ["Nb", "2b", 0, 0, 0.25], ["S", "4f", "1/3", "2/3", 0.1512]], "relaxed_in": "r²SCAN", "starting_structure": "a calculated one from the Materials Project"}, "ground_state": {"method": "r²SCAN", "program": "our DFT code", "energy_above_hull_meV_per_atom": 0, "magnetic_order": "none"}, "notes_on_the_results": {"notes": ["VASP then ran HSE06 on two of the defect's structures and on the perfect cell, with the atoms held. Those are the states that were stable in r²SCAN or might become so, and the hybrid hasn't tested any other charge. The valence-band top is the perfect cell's highest level, moved by r²SCAN's step from its k-point to the true top, and the gap of 1.3 eV is HSE06's by our DFT code.", "A carrier is widely spread in the hybrid. In so small a cell its exchange with itself and the size correction then make its level too deep, so that isn't settled. In our tests such acceptors came out 0.15 to 0.35 eV deeper than measured.", "As the Fermi level rises through the gap, the defect's charge goes from 0 to −1. (0/−1) isn't settled, and came out 0.11 eV above the valence-band top and 1.18 eV below the conduction-band bottom. No positive state was found to be stable in the gap.", "Counting from the valence-band top, the study from r²SCAN's energies, in the same gap, has (0/−1) shallow, about 0.058 eV from the valence-band top by a hydrogen-like model.", "At a charge of −1, it has 3 Nb at 2.53 Å, 3 K at 3.06 Å and 1 S at 3.10 Å, where S had 3 Nb at 2.52 Å, 1 S at 3.07 Å and 3 K at 3.09 Å. At a charge of 0, with one unpaired electron, it has 3 Nb at 2.52 Å and 1 S at 3.07 Å, where S had 3 Nb at 2.52 Å and 1 S at 3.07 Å.", "At a charge of 0 a carrier has a wide orbital, which in so small a cell gains up to 0.09 eV too much by exchange with itself, so it may be bound that much less.", "Another form of this crystal is 5 meV per atom lower, so this one may be unstable to a distortion that this supercell can't hold.", "The remaining notes are on the crystal's structure and ground state.", "At its size, the gap in r²SCAN is typically 20 to 40% too narrow, by our tests, and can be under half the real one."], "on_the_method": {"known_error": "Only two deep acceptors' levels were checked, which were 0.06 and 0.13 eV deeper than measured."}}, "run_times": {"this_property": ["Our DFT code, r²SCAN single point (8 atoms, 98 k-points): 5 s on 4 vCPUs (Intel Xeon).", "Our DFT code, HSE06 single point with band energies (8 atoms, 128 k-points, bands at 5 k-points): 59 s on 16 vCPUs (Intel Xeon).", "Our DFT code, r²SCAN single point with band energies (8 atoms, 162 k-points, bands at 4 k-points): 7 s on 4 vCPUs (Intel Xeon).", "Our DFT code, r²SCAN DFPT Γ-point phonons, permittivity and Born charges with their ground state (8 atoms, 162 k-points, further k-points of its own for the field's response): 16 s on 16 vCPUs (AMD EPYC).", "pydefect, finite-size charge corrections, 9 runs: 2 to 3 s each on 4 vCPUs, summing to 22 s.", "Its runs, timed or not, include those on the perfect crystal, and the semilocal search for the defect's structures."]}}